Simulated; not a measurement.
{"formula": "Pd3IrTe8", "space_group": "C2/m", "property": "plasma frequency and Fermi velocity", "method": {"name": "r²SCAN+rVV10", "program": "The DFT code and BoltzTraP2 26.3.1", "known_error": "In our tests on 28 metals, its plasma frequencies missed the measured ones by 13% in the median and were mostly too high, most of all in the magnets Fe and FeSn, at 1.7 and 2.6 times the measured."}, "notes": ["BoltzTraP2 interpolated the bands from 4008 irreducible k-points. The sums over the Fermi surface are at 300 K, without spin–orbit coupling. The plasma frequency is Drude's, unscreened. All electrons are taken to have one mean free path λ, which isn't calculated. Correlations that make electrons heavier are left out."], "structure": {"cell": {"a": 10.455, "b": 8.065, "c": 8.69, "beta": 126.52}, "sites": [["Pd", "2a", 0, 0, 0], ["Pd", "4f", 0.25, 0.25, 0.5], ["Ir", "2b", 0, 0.5, 0], ["Te", "4i", 0.0376, 0, 0.3343], ["Te", "4i", 0.4611, 0, 0.6698], ["Te", "8j", 0.211, 0.2553, 0.1584]], "relaxed_in": "r²SCAN+rVV10", "starting_structure": "a calculated one from the Alexandria database"}, "values": {"plasma_frequency_eV": 3.56, "rms_fermi_velocity_1e5_m_per_s": 6.25, "resistivity_times_mean_free_path_1e-16_ohm_m2": 27.0, "lowest_plasma_frequency_eV": 2.94, "highest_plasma_frequency_eV": 4.02, "resistivity_times_mean_free_path_along_best_axis_1e-16_ohm_m2": 22.7, "resistivity_times_mean_free_path_along_worst_axis_1e-16_ohm_m2": 36.3}, "ground_state": {"method": "r²SCAN+rVV10", "program": "dft", "energy_above_hull_meV_per_atom": 2, "magnetic_order": "none"}, "notes_on_the_results": {"notes": ["The plasma frequency is 4.02 eV along b, 3.64 at 16° from the normal to the ab plane and 2.94 at 16° from a, with a root mean square of 3.56. On their own k-mesh, these sums have 0.31 states per eV and atom at the Fermi level.", "The resistivity times λ is 22.7 × 10⁻¹⁶ Ω m² along b, 25.3 at 9° from the normal to the ab plane and 36.3 at 9° from a, with a harmonic mean of 27.0."]}, "run_times": {"this_property": ["r²SCAN+rVV10 single point with band energies, 13 runs (12 atoms, 160 k-points): from 18 s (bands at 88 k-points) to 61 s (bands at 1,002 k-points) on 16 vCPUs (AMD EPYC), summing to 8.8 min.", "BoltzTraP2, band interpolation and Boltzmann transport, 4 runs (12 atoms, 9 bands): from 5 s (88 irreducible k-points) to 16 s (1,433 irreducible k-points) on 4 vCPUs (Intel Xeon), summing to 34 s.", "BoltzTraP2, band interpolation and Boltzmann transport (12 atoms, 9 bands, 4,008 irreducible k-points): 61 s on 32 vCPUs (AMD EPYC).", "Together these used 2.9 vCPU-hours."]}}